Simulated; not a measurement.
{"formula": "C16H28N6O18P4Zn2", "space_group": "P-1", "property": "effective masses", "method": {"name": "r²SCAN+rVV10 without spin–orbit coupling or phonons, as the bare bands' conductivity masses, averaged over each edge's carriers at 300 K", "program": "The DFT code and BoltzTraP2 26.3.1"}, "notes": ["A carrier's mass is the harmonic mean over directions.", "The distance to the next band is the least at one k-point, among the states within 0.1 eV of the edge.", "A density-of-states mass gives the effective density of states at 300 K, and can lie under the conductivity mass where a band isn't parabolic.", "Values are capped at 50 mₑ. A heavier mass is only rough, and the interpolation's noise can make it far too light.", "Coordinates of k are in the reciprocal axes of the conventional cell.", "The remaining notes are on the crystal's structure and ground state.", "The gap in r²SCAN+rVV10 is typically 20 to 30% too narrow, by our tests."], "caution": "Some of these results are doubtful; see the notes after them.", "structure": {"cell": {"a": 8.77, "b": 8.834, "c": 10.054, "alpha": 76.34, "beta": 71.02, "gamma": 68.49}, "sites": [["N", "2i", 0.0154, 0.1534, 0.2109], ["N", "2i", 0.1527, 0.0541, 0.0133], ["N", "2i", 0.447, 0.4946, 0.1501], ["H", "2i", 0.0345, 0.5916, 0.8675], ["H", "2i", 0.0272, 0.7671, 0.5983], ["H", "2i", 0.0394, 0.9662, 0.5874], ["H", "2i", 0.1104, 0.8934, 0.2098], ["H", "2i", 0.1388, 0.2804, 0.8733], ["H", "2i", 0.2196, 0.9658, 0.941], ["H", "2i", 0.2485, 0.5907, 0.0499], ["H", "2i", 0.2709, 0.3898, 0.1455], ["H", "2i", 0.3488, 0.5218, 0.6319], ["H", "2i", 0.3738, 0.389, 0.8776], ["H", "2i", 0.3842, 1.0167, 0.3607], ["H", "2i", 0.3747, 0.5469, 0.2435], ["H", "2i", 0.4619, 0.7229, 0.0359], ["H", "2i", 0.4686, 0.6193, 0.8248], ["Zn", "2i", 0.2854, 0.2586, 0.5373], ["C", "2i", 0.0229, 0.285, 0.1062], ["C", "2i", 0.0233, 0.4814, 0.4233], ["C", "2i", 0.0734, 0.8404, 0.6394], ["C", "2i", 0.095, 0.0152, 0.1518], ["C", "2i", 0.1089, 0.222, 0.9813], ["C", "2i", 0.2671, 0.7705, 0.6141], ["C", "2i", 0.3391, 0.4713, 0.074], ["C", "2i", 0.4505, 0.3981, 0.9397], ["P", "2i", 0.3407, 0.8951, 0.6903], ["P", "2i", 0.3624, 0.764, 0.4215], ["O", "2i", 0.0764, 0.4345, 0.6512], ["O", "2i", 0.1581, 0.3663, 0.3855], ["O", "2i", 0.2298, 0.073, 0.6675], ["O", "2i", 0.2772, 0.678, 0.3704], ["O", "2i", 0.3146, 0.8263, 0.847], ["O", "2i", 0.3192, 0.9481, 0.3502], ["O", "2i", 0.3153, 0.61, 0.6895], ["O", "2i", 0.4463, 0.3173, 0.6], ["O", "2i", 0.4702, 0.1323, 0.3826]], "relaxed_in": "r²SCAN+rVV10", "starting_structure": "a measured one from the Crystallography Open Database"}, "values": {"electron_mass_mₑ": "over 50", "electron_masses_by_direction_mₑ": {"at 15° from the normal to the bc plane": 44, "at 17° from b": "over 50", "at 22° from the normal to the ab plane": "over 50"}, "electron_density_of_states_mass_mₑ": 14, "effective_density_of_conduction_states_at_300_K_per_cm3": 1.3e+21, "conduction_bottom_at": "zone-boundary point k = (0, 0, 0.5)", "distance_to_the_next_conduction_band_eV": 0.69, "hole_mass_mₑ": "over 50", "hole_masses_by_direction_mₑ": {"along [1−10]": 21, "at 8° from c": "over 50", "at 14° from [11−1]": "over 50"}, "hole_density_of_states_mass_mₑ": 16, "effective_density_of_valence_states_at_300_K_per_cm3": 1.6e+21, "valence_top_at": "zone-boundary point k = (0, 0.5, 0.5)", "distance_to_the_next_valence_band_eV": 0.21}, "ground_state": {"method": "r²SCAN+rVV10", "program": "dft", "energy_above_hull_meV_per_atom": 198, "magnetic_order": "none"}, "notes_on_the_results": {"notes": ["Electrons, whose edge lies at the zone-boundary point k = (0, 0, 0.5): 44.1 mₑ at 15° from the normal to the bc plane, 100 at 17° from b and 130 at 22° from the normal to the ab plane, with a harmonic mean of 74. Their density-of-states mass, with all bands and valleys, is 13.8 mₑ. At the edge's own wavevector, the next band lies 0.71 eV higher. Among the states within 0.1 eV of the edge, that vertical distance falls to about 0.69 eV.", "Holes, whose edge lies at the zone-boundary point k = (0, 0.5, 0.5): 20.7 mₑ along [1−10], 550 at 8° from c and 1000 at 14° from [11−1], with a harmonic mean of 59. Their density-of-states mass, with all bands and valleys, is 16.3 mₑ. At the edge's own wavevector, the next band lies 0.30 eV lower. Among the states within 0.1 eV of the edge, that vertical distance falls to about 0.21 eV.", "HSE06 puts the valence top at zone-boundary point k = (0.5, 0, 0), so the holes' masses may differ from these."], "on_the_method": {"known_error": "We have no test on bands as narrow as its electrons' and holes', whose masses depend strongly on the functional, and whose real carriers often hop as small polarons."}}, "run_times": {"this_property": ["r²SCAN+rVV10 single point with band energies, 4 runs (74 atoms, 18 k-points): from 28 s (bands at 47 k-points) to 1.9 min (bands at 320 k-points) on 16 vCPUs (AMD EPYC), summing to 4.4 min.", "BoltzTraP2, band interpolation and Boltzmann transport (74 atoms, 7 bands, 49 irreducible k-points): 2 s on 4 vCPUs (Intel Xeon).", "Together these used 71 vCPU-minutes."]}}